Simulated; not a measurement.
{"formula": "Sr2ScGaTe5", "space_group": "Cmc2_1", "property": "band gap", "method": {"name": "HSE06, without phonons or spin–orbit coupling, but for the values that name the coupling", "program": "dft", "known_error": "In our tests on 150 semiconductors to which it gave 1 to 4 eV, HSE06 missed the measured gap by 0.3 eV on average, and was up to about 1 eV too narrow in ionic ones."}, "notes": ["The change that spin–orbit coupling makes to the gap is from HSE06 made self-consistent with it.", "In our tests on 16 gaps under 4 eV, HSE06 with the coupling was 0.2 eV narrower than measured on average, and it can be 1 eV narrower in an ionic crystal."], "values": {"band_gap_eV": 1.31, "gap_type": "direct", "valence_top_at": "Γ", "conduction_bottom_at": "Γ", "least_direct_gap_eV": 1.31, "band_gap_with_spin_orbit_eV": 1.04, "least_direct_gap_with_spin_orbit_eV": 1.04}, "structure": {"cell": {"a": 4.292, "b": 19.579, "c": 13.624}, "sites": [["Sr", "4a", 0, 0.1202, 0], ["Sr", "4a", 0, 0.1281, 0.3635], ["Sc", "4a", 0, 0.207, 0.6594], ["Ga", "4a", 0, 0.4388, 0.2514], ["Te", "4a", 0, 0.0488, 0.6376], ["Te", "4a", 0, 0.2923, 0.0162], ["Te", "4a", 0, 0.3093, 0.313], ["Te", "4a", 0, 0.3523, 0.6796], ["Te", "4a", 0, 0.4983, 0.9162]], "relaxed_in": "r²SCAN+rVV10", "starting_structure": "a calculated one from the Alexandria database"}, "ground_state": {"method": "r²SCAN+rVV10", "program": "dft", "energy_above_hull_meV_per_atom": 16, "band_gap_eV": 0.96, "band_gap_with_spin_orbit_eV": 0.7, "magnetic_order": "none"}, "run_times": {"this_property": ["HSE06 single point with band energies (18 atoms, 24 k-points, bands at 2 k-points): 37 s on 32 vCPUs (AMD EPYC).", "HSE06 single point (18 atoms, 10 k-points): 26 s on 16 vCPUs (AMD EPYC).", "HSE06+SOC single point (18 atoms, 10 k-points): 86 s on 32 vCPUs (AMD EPYC).", "Together these used 73 vCPU-minutes."]}}